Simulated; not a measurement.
{"formula": "CaFeAs2O7", "space_group": "P2_1/c", "property": "band gap", "method": {"name": "HSE06, without phonons or spin–orbit coupling", "program": "dft", "known_error": "In our tests on 44 magnetic insulators of 3d metals, HSE06 missed the measured gap, mostly an edge of absorption, by 0.7 eV on average, and was usually too wide."}, "notes": ["Whether the gap is direct is judged in the zone of the magnetic cell, which is twice as large as the crystal's primitive cell and folds its bands.", "Excitations within a partly filled d shell can absorb light far below this gap.", "The remaining notes are on the crystal's structure and ground state.", "r²SCAN+U can choose the wrong magnetic order, or give one to a crystal that really has none."], "values": {"band_gap_eV": 2.73, "gap_type": "direct", "least_direct_gap_eV": 2.73, "sizes_of_the_largest_moments_within_atomic_spheres_μB": {"Fe": 3.39}}, "structure": {"cell": {"a": 7.477, "b": 9.017, "c": 9.486, "beta": 111.68}, "sites": [["Ca", "4e", 0.2412, 0.0645, 0.0815], ["Fe", "4e", 0.3056, 0.0588, 0.6907], ["As", "4e", 0.0756, 0.7399, 0.761], ["As", "4e", 0.4765, 0.7063, 0.0394], ["O", "4e", 0.0574, 0.6326, 0.613], ["O", "4e", 0.1282, 0.2419, 0.7054], ["O", "4e", 0.1604, 0.5884, 0.2633], ["O", "4e", 0.2453, 0.65, 0.9208], ["O", "4e", 0.3707, 0.2048, 0.5528], ["O", "4e", 0.4791, 0.0793, 0.3245], ["O", "4e", 0.4741, 0.6199, 0.6011]], "relaxed_in": "r²SCAN+U (U = 2.5 eV on Fe)", "starting_structure": "a calculated one from the Materials Project"}, "ground_state": {"method": "r²SCAN+U", "program": "dft", "energy_above_hull_meV_per_atom": 19, "band_gap_eV": 2.12, "magnetic_order": "antiferromagnetic"}, "run_times": {"this_property": ["HSE06 single point (88 atoms, 4 k-points, spin-polarised): 48 min on 32 vCPUs (AMD EPYC)."]}}